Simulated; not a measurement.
{"material": "amorphous SiO₂/largely crystalline HfO₂ with an oxide layer of 50% La and 50% Lu", "family": "dipole layers between amorphous silica and largely crystalline hafnia", "design": {"dopant": "La", "codopant": "Lu", "share": 50}, "added_cations_1e14_per_cm2": {"La": 3.63, "Lu": 3.63}, "method": "Learned potentials made this structure. NEP89 quenched the two films, and PET-MAD relaxed them, and then, with every mass set to 25 u, melted the middle of the stack at 5000 K, held it at 3200 K for 4.5 ps, cooled it to 1400 K in 9 ps and then to 100 K, and relaxed it. r²SCAN at 500 eV (PAW, Γ point, dipole correction) then relaxed it for up to 12 steps, towards 0.12 eV/Å. Atoms tagged 0 stayed where the potentials put them, and those tagged 2 moved as one body. The undoped stacks' and crystalline oxides' values were calculated beforehand in the DFT code, with the same PAW files. A threshold shift is the vacuum step of a blank, which is the same stack with a layer of HfO₂, less this stack's.", "check_against_measurements": "This method missed its check: for six elements, differences between mean shifts were 0.32 V off, where 0.25 was allowed and predicting no change gives 0.44. That supports a large change's direction, and not its size. The other quantities are unchecked. No measured shift was compared for Lu.", "limits": "There is no silicon channel, gate metal or fixed charge, and the layer was put at the interface by hand. The potentials have no explicit long-range electrostatics. PET-MAD's energies favour large dipoles more than r²SCAN's do, so it probably exaggerates differences between layers. The slab's free faces can set its gap. The melt's height is fixed by an assumed volume for each oxide, which the added thickness mostly repeats.", "note": "This is one small glass. Its step scatters from glass to glass by 0.6 to 1.2 V, depending on the layer, so only the mean of many is a prediction. A state's shares are as the DFT code divides it among the atoms, and another division would give other shares.", "zero_of_the_shifts": "The blank only adds HfO₂ to HfO₂, which should shift nothing, yet its vacuum step lies 0.26 ± 0.05 V from that of the stack with no layer, for an unknown cause. So the zero of these shifts is unsure by about that much, and those from the blank were mostly more negative than the measured ones.", "threshold_shift_of_all_cells_V": {"mean": -0.413, "standard_error": 0.068, "cells": 128, "mean_from_the_stack_with_no_layer": -0.148}, "r2SCAN": {"vacuum_step_hafnia_less_silica_eV": -1.253, "slab_gap_eV": 4.099, "highest_filled_state_shares": {"O": 0.92, "Si": 0.01, "Hf": 0.01, "Lu": 0.03, "La": 0.03}, "lowest_empty_state_shares": {"O": 0.41, "Si": 0.0, "Hf": 0.59, "Lu": 0.0, "La": 0.0}, "threshold_shift_V": -0.023, "largest_force_left_eV_per_angstrom": 1.027, "dopants": {"La": {"effective_coordination_number": 4.61, "oxygen_bond_angstrom": 2.385, "share_of_its_oxygens_on_Si": 0.71, "share_of_its_oxygens_on_Hf": 0.35}, "Lu": {"effective_coordination_number": 6.36, "oxygen_bond_angstrom": 2.306, "share_of_its_oxygens_on_Si": 0.61, "share_of_its_oxygens_on_Hf": 0.43}}, "Si_O_Si_bridges": 38, "oxygens_on_one_Si": 20, "O_O_bonds": 0}, "structure_from_the_learned_potentials": {"cell_angstrom": [10.5, 10.5, 29.0], "elements": "O O O O O O Si O Si Si Si O O O O O Si Si Si O O O O O O Si Si Si O O O Si O O O O Si O O O O Si O O O O Si Si O O Si Si O O Si O O O O O Si Si Si Si O O O Si O O O Si O O Hf O O Hf Hf Hf O O O Hf O O O O Hf O O O Hf O O Hf O O O O Hf O Hf O O Hf O O O O O O Hf Hf Hf O Hf Hf O O O Hf Hf O Hf O O O Hf O Hf O O O O O O O O Hf Hf O O Hf O Lu La O O Lu O O Lu La O O O Lu O La O O La O", "tags": "01000110010010111010110110011101111010000110111101110000110000011010101022221112112112212212212122211122122221112211111112221112121121212122221111111111111111111111", "positions_angstrom": [[2.609, 7.785, 8.1], [5.39, 5.483, 14.171], [5.663, 5.964, 8.317], [4.306, 8.141, 6.152], [8.296, 1.01, 5.988], [8.444, 6.733, 14.13], [3.122, 1.783, 13.867], [8.242, 5.737, 7.312], [5.286, 4.387, 8.251], [9.492, 4.02, 11.351], [10.488, 8.053, 6.266], [6.395, 3.799, 7.241], [5.713, 3.822, 12.318], [2.153, 3.563, 5.532], [5.61, 3.756, 9.72], [1.258, 9.731, 9.266], [1.304, 5.892, 10.963], [8.825, 5.439, 5.825], [1.272, 8.126, 8.912], [3.838, 4.085, 7.589], [4.606, 0.737, 10.241], [2.415, 6.287, 12.086], [0.274, 1.742, 5.822], [10.443, 0.642, 10.891], [7.312, 0.684, 13.667], [6.728, 1.001, 6.318], [0.624, 3.317, 6.066], [8.885, 10.216, 16.502], [7.581, 7.188, 9.635], [9.208, 9.24, 9.66], [6.477, 1.127, 7.946], [5.632, 0.274, 9.082], [1.736, 4.77, 9.873], [6.717, 9.865, 9.92], [6.991, 1.81, 11.108], [6.797, 8.0, 7.336], [1.006, 3.423, 9.206], [1.538, 8.068, 5.748], [9.853, 0.628, 8.016], [2.889, 5.972, 6.076], [6.051, 10.086, 5.895], [3.244, 7.727, 12.647], [1.856, 2.12, 9.515], [4.785, 4.361, 5.172], [5.33, 9.492, 15.066], [9.56, 3.101, 12.658], [6.549, 3.326, 10.998], [10.251, 10.458, 9.45], [9.567, 6.902, 5.528], [10.035, 3.406, 9.964], [7.829, 8.716, 10.246], [8.734, 7.114, 15.671], [9.976, 4.324, 5.496], [4.895, 9.647, 8.216], [7.15, 6.618, 8.129], [6.222, 2.207, 5.335], [2.919, 7.474, 14.244], [0.992, 7.288, 10.224], [7.487, 4.775, 5.062], [0.604, 3.731, 7.62], [3.409, 4.463, 6.055], [5.507, 8.925, 6.898], [6.265, 3.812, 5.621], [5.093, 3.948, 13.819], [2.731, 9.074, 11.907], [0.049, 7.833, 7.917], [5.615, 3.007, 15.03], [2.859, 7.511, 6.516], [7.869, 4.387, 11.081], [9.984, 9.557, 5.917], [7.663, 8.688, 11.842], [9.77, 0.587, 6.409], [8.884, 3.621, 21.923], [1.891, 8.872, 21.93], [7.134, 10.286, 22.409], [3.634, 1.226, 23.938], [2.791, 2.379, 18.356], [3.798, 0.566, 18.476], [1.732, 3.52, 19.772], [5.386, 2.373, 23.511], [5.152, 1.596, 19.63], [7.115, 4.808, 20.196], [3.64, 8.917, 23.889], [1.812, 8.824, 19.7], [3.526, 7.447, 20.008], [1.887, 6.15, 22.121], [7.137, 6.476, 23.933], [8.947, 4.931, 18.301], [7.136, 5.035, 22.407], [1.887, 3.622, 21.926], [5.336, 6.974, 18.256], [5.389, 3.619, 21.924], [3.635, 10.285, 22.412], [8.916, 7.507, 18.308], [8.886, 8.87, 21.927], [7.314, 6.27, 18.484], [0.138, 6.476, 23.935], [5.385, 0.898, 22.123], [7.136, 1.227, 23.933], [0.104, 2.502, 19.002], [0.137, 6.313, 18.403], [0.136, 4.795, 20.314], [8.885, 2.373, 23.508], [3.637, 3.668, 23.883], [1.996, 10.255, 18.131], [1.888, 7.621, 23.513], [1.886, 0.9, 22.122], [0.136, 1.228, 23.936], [3.638, 6.474, 23.934], [3.635, 4.571, 20.211], [3.432, 5.629, 16.425], [0.15, 10.026, 20.311], [0.136, 10.287, 22.411], [3.636, 5.035, 22.407], [8.977, 8.884, 19.825], [1.886, 7.4, 18.093], [5.53, 3.509, 19.779], [5.857, 0.838, 15.126], [7.44, 2.495, 19.064], [5.362, 9.67, 18.292], [10.049, 0.631, 15.841], [5.387, 7.622, 23.509], [1.886, 2.373, 23.511], [0.135, 8.918, 23.886], [5.296, 8.434, 19.868], [5.031, 4.346, 18.077], [4.534, 1.098, 13.33], [8.886, 0.897, 22.121], [3.498, 5.994, 18.506], [5.384, 8.87, 21.924], [6.826, 0.686, 18.459], [7.213, 10.158, 20.229], [5.387, 6.147, 22.118], [1.533, 3.517, 16.007], [7.134, 8.919, 23.883], [3.6, 9.997, 20.255], [7.136, 3.67, 23.885], [7.468, 0.555, 16.424], [0.133, 3.669, 23.882], [0.136, 5.037, 22.408], [8.887, 7.622, 23.512], [8.887, 6.149, 22.121], [1.717, 4.898, 18.382], [9.004, 3.57, 19.725], [8.85, 8.771, 15.793], [2.396, 0.527, 10.914], [1.586, 5.515, 14.965], [10.171, 6.46, 16.23], [8.819, 10.19, 18.164], [3.831, 3.328, 16.496], [1.906, 1.435, 12.875], [2.967, 1.426, 15.452], [1.071, 1.674, 16.976], [9.646, 0.99, 13.115], [4.882, 7.629, 12.46], [7.147, 7.589, 20.021], [0.178, 7.551, 19.996], [6.052, 0.094, 12.038], [7.357, 6.641, 16.462], [6.904, 6.476, 12.489], [3.47, 3.493, 13.861], [10.393, 5.379, 11.666], [4.976, 7.368, 15.577], [5.143, 1.4, 17.088]]}, "structure_after_r2SCAN": {"cell_angstrom": [10.5, 10.5, 29.0], "elements": "O O O O O O Si O Si Si Si O O O O O Si Si Si O O O O O O Si Si Si O O O Si O O O O Si O O O O Si O O O O Si Si O O Si Si O O Si O O O O O Si Si Si Si O O O Si O O O Si O O Hf O O Hf Hf Hf O O O Hf O O O O Hf O O O Hf O O Hf O O O O Hf O Hf O O Hf O O O O O O Hf Hf Hf O Hf Hf O O O Hf Hf O Hf O O O Hf O Hf O O O O O O O O Hf Hf O O Hf O Lu La O O Lu O O Lu La O O O Lu O La O O La O", "tags": "01000110010010111010110110011101111010000110111101110000110000011010101022221112112112212212212122211122122221112211111112221112121121212122221111111111111111111111", "positions_angstrom": [[2.609, 7.785, 8.1], [5.396, 5.497, 13.887], [5.663, 5.964, 8.317], [4.306, 8.141, 6.152], [8.296, 1.01, 5.988], [8.604, 6.68, 13.878], [3.044, 1.87, 13.648], [8.242, 5.737, 7.312], [5.286, 4.387, 8.251], [9.594, 4.082, 11.326], [10.488, 8.053, 6.266], [6.395, 3.799, 7.241], [5.914, 3.719, 12.192], [2.153, 3.563, 5.532], [5.652, 3.744, 9.693], [1.265, 9.764, 9.208], [1.399, 5.936, 10.855], [8.825, 5.439, 5.825], [1.274, 8.164, 8.889], [3.838, 4.085, 7.589], [4.66, 0.691, 10.295], [2.616, 6.331, 11.861], [0.274, 1.742, 5.822], [10.499, 0.722, 10.795], [7.1, 0.595, 13.381], [6.728, 1.001, 6.318], [0.624, 3.317, 6.066], [8.821, 10.238, 16.178], [7.631, 7.148, 9.622], [9.227, 9.246, 9.717], [6.477, 1.127, 7.946], [5.676, 0.257, 9.115], [1.817, 4.862, 9.731], [6.681, 9.741, 9.925], [7.424, 1.842, 10.79], [6.797, 8.0, 7.336], [1.093, 3.466, 9.166], [1.538, 8.068, 5.748], [9.853, 0.628, 8.016], [2.889, 5.972, 6.076], [6.051, 10.086, 5.895], [3.332, 7.762, 12.444], [1.995, 2.197, 9.409], [4.785, 4.361, 5.172], [5.221, 9.526, 14.555], [9.519, 3.276, 12.701], [6.757, 3.28, 10.83], [10.253, 10.461, 9.426], [9.567, 6.902, 5.528], [10.181, 3.413, 9.998], [7.841, 8.68, 10.241], [8.76, 7.116, 15.416], [9.976, 4.324, 5.496], [4.895, 9.647, 8.216], [7.15, 6.618, 8.129], [6.222, 2.207, 5.335], [2.97, 7.542, 14.026], [0.998, 7.353, 10.224], [7.487, 4.775, 5.062], [0.604, 3.731, 7.62], [3.409, 4.463, 6.055], [5.507, 8.925, 6.898], [6.265, 3.812, 5.621], [5.139, 3.941, 13.575], [2.909, 9.159, 11.761], [0.049, 7.833, 7.917], [5.602, 3.027, 14.828], [2.859, 7.511, 6.516], [8.005, 4.512, 10.939], [9.984, 9.557, 5.917], [7.643, 8.591, 11.834], [9.77, 0.587, 6.409], [8.84, 3.644, 21.58], [1.847, 8.895, 21.587], [7.09, 10.309, 22.065], [3.59, 1.249, 23.594], [2.741, 2.415, 18.046], [3.748, 0.602, 18.136], [1.687, 3.55, 19.43], [5.342, 2.396, 23.168], [5.119, 1.612, 19.312], [7.074, 4.829, 19.866], [3.596, 8.94, 23.545], [1.768, 8.864, 19.358], [3.501, 7.487, 19.696], [1.843, 6.173, 21.777], [7.093, 6.5, 23.589], [8.895, 4.951, 17.974], [7.092, 5.059, 22.064], [1.843, 3.645, 21.583], [5.296, 7.021, 17.912], [5.345, 3.642, 21.581], [3.592, 10.308, 22.069], [8.877, 7.517, 17.994], [8.842, 8.893, 21.583], [7.265, 6.28, 18.165], [0.094, 6.499, 23.592], [5.341, 0.922, 21.78], [7.092, 1.25, 23.59], [0.058, 2.556, 18.642], [0.098, 6.324, 18.131], [0.084, 4.835, 19.969], [8.841, 2.396, 23.165], [3.594, 3.691, 23.539], [1.95, 10.281, 17.784], [1.844, 7.644, 23.169], [1.843, 0.923, 21.779], [0.092, 1.251, 23.592], [3.594, 6.498, 23.59], [3.603, 4.591, 19.885], [3.43, 5.691, 16.132], [0.102, 10.061, 19.971], [0.092, 10.31, 22.068], [3.593, 5.059, 22.064], [8.933, 8.906, 19.482], [1.846, 7.428, 17.801], [5.494, 3.52, 19.454], [5.758, 0.884, 14.809], [7.399, 2.52, 18.701], [5.3, 9.686, 17.939], [9.942, 0.691, 15.527], [5.343, 7.645, 23.165], [1.842, 2.396, 23.167], [0.092, 8.941, 23.543], [5.263, 8.471, 19.528], [5.031, 4.407, 17.778], [4.413, 1.14, 13.125], [8.842, 0.92, 21.777], [3.456, 6.044, 18.209], [5.341, 8.893, 21.581], [6.771, 0.707, 18.128], [7.15, 10.162, 19.887], [5.343, 6.171, 21.775], [1.516, 3.603, 15.712], [7.09, 8.942, 23.54], [3.545, 10.043, 19.914], [7.092, 3.693, 23.542], [7.346, 0.469, 16.096], [0.089, 3.692, 23.539], [0.092, 5.06, 22.065], [8.843, 7.645, 23.168], [8.843, 6.172, 21.778], [1.702, 4.933, 18.062], [8.956, 3.584, 19.377], [8.854, 8.767, 15.518], [2.428, 0.635, 10.805], [1.528, 5.558, 14.658], [10.182, 6.471, 15.978], [8.777, 10.22, 17.835], [3.795, 3.399, 16.239], [1.829, 1.585, 12.665], [2.883, 1.483, 15.229], [1.031, 1.709, 16.596], [9.266, 1.08, 12.749], [4.977, 7.722, 12.261], [7.098, 7.6, 19.691], [0.133, 7.588, 19.692], [5.621, -0.529, 12.145], [7.34, 6.66, 16.135], [7.069, 6.312, 12.3], [3.495, 3.562, 13.611], [10.568, 5.399, 11.659], [4.984, 7.385, 15.329], [5.099, 1.438, 16.793]]}, "run_times": ["melt and quench of 2 cells with the learned potential PET-MAD, 64 runs (164 atoms): 2,017 to 5,329 s each on 4 vCPUs (AMD EPYC, Intel Xeon).", "r²SCAN relaxation, 128 runs (164 atoms): 129 to 757 s each on 16 vCPUs (AMD EPYC, Intel Xeon).", "HSE06 single point, 4 runs (164 atoms): 446 to 732 s each on 16 vCPUs (AMD EPYC, Intel Xeon)."]}